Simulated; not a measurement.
{"formula": "RbB3O5", "space_group": "C2/c", "property": "electric field gradients and quadrupole couplings", "method": {"name": "r²SCAN", "program": "dft", "known_error": "In our tests on 74 crystals, 83 quadrupole couplings of various elements lay typically 10% from the measured ones, and within 25% four times in five, though small ones can be far off."}, "notes": ["The gradients are for atoms at rest. Vzz is the tensor's principal value of largest size. A coupling is the size of eQVzz/h, for the isotope's tabulated quadrupole moment Q (Stone, IAEA, INDC(NDS)-0833, 2021). A site's number counts its element's sites in the structure's order.", "The remaining notes are on the crystal's structure and ground state.", "A real form can lie above another if it is made at high pressure or temperature. DFT can also misrank two forms, as r²SCAN puts rutile above anatase, and hcp Co above bcc.", "The gap in r²SCAN is typically 20 to 30% too narrow, by our tests."], "structure": {"cell": {"a": 9.852, "b": 8.873, "c": 9.193, "beta": 103.88}, "sites": [["Rb", "8f", 0.078, 0.1549, 0.4464], ["B", "8f", 0.0738, 0.4616, 0.9325], ["B", "8f", 0.1801, 0.2512, 0.8204], ["B", "8f", 0.2026, 0.492, 0.2358], ["O", "8f", 0.0819, 0.4916, 0.0971], ["O", "8f", 0.0911, 0.3036, 0.9041], ["O", "8f", 0.1546, 0.4418, 0.3644], ["O", "8f", 0.1865, 0.099, 0.799], ["O", "8f", 0.2454, 0.1489, 0.2431]], "relaxed_in": "r²SCAN", "starting_structure": "a calculated one from the Materials Project"}, "values": {"sites": {"Rb": {"Vzz_1e21_V_per_m2": -8.58, "asymmetry": 0.32, "isotope": "87Rb", "quadrupole_coupling_size_MHz": 27.7, "highest_NQR_line_MHz": 14.1}, "B1": {"Vzz_1e21_V_per_m2": 0.87, "asymmetry": 0.79, "Vzz_axis": "at 85° to its shortest bond (to O)", "isotope": "11B", "quadrupole_coupling_size_MHz": 0.858, "highest_NQR_line_MHz": 0.471}, "B2": {"Vzz_1e21_V_per_m2": 2.58, "asymmetry": 0.1, "Vzz_axis": "at 87° to its shortest bond (to O)", "isotope": "11B", "quadrupole_coupling_size_MHz": 2.53, "highest_NQR_line_MHz": 1.27}, "B3": {"Vzz_1e21_V_per_m2": 0.62, "asymmetry": 0.49, "Vzz_axis": "towards a neighbouring O", "isotope": "11B", "quadrupole_coupling_size_MHz": 0.604, "highest_NQR_line_MHz": 0.314}, "O1": {"Vzz_1e21_V_per_m2": -11.8, "asymmetry": 0.22, "isotope": "17O", "quadrupole_coupling_size_MHz": 7.28, "highest_NQR_line_MHz": 2.16}, "O2": {"Vzz_1e21_V_per_m2": 8.92, "asymmetry": 0.13, "isotope": "17O", "quadrupole_coupling_size_MHz": 5.52, "highest_NQR_line_MHz": 1.65}, "O3": {"Vzz_1e21_V_per_m2": 9.68, "asymmetry": 0.57, "isotope": "17O", "quadrupole_coupling_size_MHz": 5.99, "highest_NQR_line_MHz": 1.7}, "O4": {"Vzz_1e21_V_per_m2": 9.49, "asymmetry": 0.41, "isotope": "17O", "quadrupole_coupling_size_MHz": 5.88, "highest_NQR_line_MHz": 1.71}, "O5": {"Vzz_1e21_V_per_m2": 8.05, "asymmetry": 0.53, "isotope": "17O", "quadrupole_coupling_size_MHz": 4.98, "highest_NQR_line_MHz": 1.42}}}, "ground_state": {"method": "r²SCAN", "program": "dft", "energy_above_hull_meV_per_atom": 11, "magnetic_order": "none"}, "notes_on_the_results": {"notes": ["By Löwdin's projections, B1's p orbital along the axis of Vzz holds 0.56 electrons, and the two across it 0.59 each on average; B2's p orbital along the axis of Vzz holds 0.52 electrons, and the two across it 0.62 each on average; B3's p orbital along the axis of Vzz holds 0.58 electrons, and the two across it 0.58 each on average. These counts move charge from anions to cations, so they compare only between sites with like neighbours, and to about 0.03 electron. In our tests an imbalance of under 0.2 electron followed the gradient poorly.", "The remaining notes are on the crystal's structure and ground state.", "The crystal lies 11 meV per atom above another structure of this formula, one from the Materials Project in space group P2_12_12_1."]}, "run_times": {"this_property": ["r²SCAN single point with electric field gradients (36 atoms, 128 k-points): 12 s on 16 vCPUs (AMD EPYC).", "r²SCAN single point (36 atoms, 128 k-points): 21 s on 16 vCPUs (AMD EPYC).", "Together these used 8.8 vCPU-minutes."]}}